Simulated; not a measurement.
{"material": "amorphous HfSiO₄ on monolayer MoS₂", "family": "amorphous insulators on monolayer channels", "design": {"channel": "MoS2", "host": "Hf", "guest": "Si", "share": 0.5, "nitrogen": 0}, "what": "one cell of amorphous HfSiO₄", "formula": "Hf18O72Si18", "method": "Quenched from the melt with the learned potential PET-MAD, which also gave the vibrations, and relaxed with its cell in r²SCAN (our DFT code). The gap with vibrations is from one snapshot, so its difference from the gap at rest is noisy. A gap is at Γ. It passes over one filled level for every 20 anions, and up to as many empty ones that are spread over fewer than ten atoms. The optical permittivity is from r²SCAN in VASP.", "check_against_measurements": {"summary": "This method failed its check, against 20 barriers for holes by photoemission on MoS₂ and WS₂ of one or more layers. A change of insulator was 1.31 eV off (root mean square), where 0.5 was allowed and predicting no change gives 1.28. The values were 1.0 eV off, and the worst, one each of TiO₂ and ZnO, 2.5 eV. Three changes of channel on silica were 0.95 eV off, against 0.57. Six conduction edges by internal photoemission were from 0.4 eV too low to 1.4 eV too high. These figures are from before hydrogen was tethered to the anions in the melt. The channel's gap, which the barrier for electrons subtracts, is unchecked, as are the density, the permittivity and the bonds.", "properties": {}}, "caveats": ["By our own rule, a cell is partly crystallised if its cations' strongest Bragg peak is over half a perfect crystal's. Glassy ones have 0.15 to 0.4 of it, and some lie between.", "The hybrid's gaps of these glasses can miss those of real films by about 2 eV either way. Silica's is 9.9 eV against a measured 8.9 (Afanas'ev and Stesmans, 2000)."], "quench_ps": 13.8, "partly_crystallised": false, "density_g_cm3": 4.892, "optical_permittivity_zz": 2.785, "gap_ev": {"r2scan": 5.042, "hse06": 6.126, "dielectric_dependent_pbe0": 7.937, "dielectric_dependent_pbe0_with_vibrations": 7.618}, "cations": {"Hf": {"anions_around": 5.722, "median_bond_angstrom": 2.065}, "Si": {"anions_around": 4.0, "median_bond_angstrom": 1.621}}, "largest_force_left_ev_angstrom": 0.043, "structure_from_learned_potential": {"lattice_angstrom": [[11.863, 0.0, 0.0], [0.0, 11.863, 0.0], [0.0, 0.0, 11.863]], "sites_fractional": [["Hf", 0.7256, 0.6289, 0.033], ["O", 0.8948, 0.6852, 0.8234], ["O", 0.1808, 0.8261, 0.1526], ["Hf", 0.5882, 0.4806, 0.5177], ["O", 0.0187, 0.3391, 0.1037], ["O", 0.1242, 0.6575, 0.81], ["O", 0.6312, 0.0628, 0.7137], ["Si", 0.5769, 0.132, 0.1814], ["O", 0.3163, 0.248, 0.6745], ["O", 0.0701, 0.085, 0.1128], ["O", 0.7252, 0.5343, 0.8927], ["O", 0.9677, 0.4509, 0.9045], ["O", 0.4813, 0.5956, 0.4605], ["O", 0.5763, 0.8542, 0.6449], ["Si", 0.7203, 0.7651, 0.4079], ["Hf", 0.1179, 0.6565, 0.4175], ["Si", 0.9405, 0.8846, 0.3971], ["O", 0.3428, 0.5175, 0.1045], ["Hf", 0.3495, 0.5975, 0.5565], ["Si", 0.2655, 0.2069, 0.5564], ["O", 0.3135, 0.4925, 0.8642], ["Hf", 0.4134, 0.3586, 0.7597], ["Si", 0.5814, 0.1442, 0.8126], ["O", 0.1333, 0.5542, 0.0455], ["O", 0.2438, 0.7425, 0.3593], ["O", 0.4141, 0.4585, 0.6183], ["O", 0.1264, 0.3762, 0.2878], ["Si", 0.2248, 0.3883, 0.3845], ["O", 0.89, 0.9036, 0.8379], ["O", 0.7913, 0.8174, 0.6696], ["O", 0.1344, 0.3166, 0.9235], ["O", 0.1382, 0.1229, 0.3362], ["Hf", 0.3618, 0.1309, 0.9831], ["Hf", 0.505, 0.5686, 0.1599], ["O", 0.5202, 0.4983, 0.8117], ["Si", 0.1313, 0.7374, 0.7008], ["O", 0.4879, 0.1466, 0.0832], ["O", 0.289, 0.974, 0.9649], ["O", 0.5243, 0.3419, 0.4517], ["Si", 0.7655, 0.541, 0.2956], ["Hf", 0.0485, 0.9195, 0.128], ["O", 0.5527, 0.2679, 0.7647], ["Hf", 0.2622, 0.4007, 0.9979], ["Si", 0.87, 0.864, 0.9673], ["Si", 0.3655, 0.8605, 0.9774], ["Si", 0.0055, 0.3331, 0.9596], ["O", 0.7801, 0.6751, 0.3247], ["Hf", 0.4159, 0.6263, 0.8764], ["O", 0.1612, 0.1161, 0.5618], ["O", 0.3959, 0.9138, 0.346], ["Si", 0.123, 0.0469, 0.4502], ["Si", 0.6737, 0.7564, 0.6486], ["Hf", 0.3788, 0.8454, 0.6967], ["O", 0.3381, 0.3426, 0.3239], ["Si", 0.6493, 0.5361, 0.78], ["O", 0.2179, 0.8412, 0.7194], ["O", 0.9962, 0.9942, 0.4594], ["O", 0.3597, 0.1516, 0.47], ["O", 0.6884, 0.6964, 0.5265], ["O", 0.6829, 0.1404, 0.9045], ["O", 0.4031, 0.6962, 0.2174], ["O", 0.4533, 0.8888, 0.0755], ["O", 0.9126, 0.2352, 0.9475], ["O", 0.7034, 0.1656, 0.1477], ["O", 0.17, 0.6626, 0.5873], ["O", 0.8663, 0.9823, 0.039], ["O", 0.9594, 0.902, 0.263], ["O", 0.4676, 0.0893, 0.8631], ["O", 0.2617, 0.2417, 0.1022], ["O", 0.9008, 0.5909, 0.0714], ["Si", 0.5617, 0.9922, 0.6236], ["O", 0.5373, 0.6015, 0.998], ["O", 0.6058, 0.817, 0.3633], ["O", 0.4306, 0.8213, 0.8599], ["O", 0.206, 0.9375, 0.4495], ["O", 0.4259, 0.9962, 0.6363], ["O", 0.6342, 0.6721, 0.7467], ["O", 0.1078, 0.6102, 0.2536], ["O", 0.5647, 0.0108, 0.2443], ["O", 0.5949, 0.0317, 0.4984], ["O", 0.8091, 0.8682, 0.4289], ["O", 0.3608, 0.7888, 0.5309], ["O", 0.7628, 0.7867, 0.992], ["O", 0.8918, 0.4894, 0.2884], ["O", 0.5169, 0.2025, 0.2909], ["O", 0.6998, 0.4833, 0.3973], ["Hf", 0.4739, 0.0607, 0.395], ["Hf", 0.0082, 0.4991, 0.1731], ["O", 0.2046, 0.3142, 0.4953], ["O", 0.7, 0.5273, 0.1736], ["O", 0.5187, 0.4181, 0.2332], ["O", 0.2341, 0.5177, 0.4334], ["Hf", 0.2435, 0.6706, 0.1479], ["O", 0.3896, 0.6694, 0.71], ["Hf", 0.5175, 0.832, 0.2204], ["Hf", 0.0072, 0.6103, 0.9237], ["Si", 0.8987, 0.7989, 0.7491], ["Hf", 0.1273, 0.2158, 0.1949], ["O", 0.365, 0.2907, 0.9165], ["O", 0.3108, 0.7297, 0.9948], ["O", 0.9887, 0.8062, 0.0107], ["O", 0.0107, 0.7966, 0.6726], ["Hf", 0.7996, 0.1348, 0.0129], ["O", 0.6779, 0.4748, 0.6624], ["O", 0.613, 0.7151, 0.1546], ["Si", 0.4745, 0.3342, 0.3269], ["Si", 0.3027, 0.8482, 0.4226], ["O", 0.0019, 0.7675, 0.4318]]}, "structure_after_r2scan": {"lattice_angstrom": [[11.884, 0.168, -0.01], [0.168, 11.568, 0.012], [-0.01, 0.012, 12.029]], "sites_fractional": [["Hf", 0.7259, 0.6256, 0.029], ["O", 0.8953, 0.6864, 0.8197], ["O", 0.175, 0.8282, 0.149], ["Hf", 0.5951, 0.4775, 0.5184], ["O", 0.023, 0.3424, 0.1025], ["O", 0.1249, 0.6605, 0.8065], ["O", 0.6375, 0.0533, 0.7207], ["Si", 0.5823, 0.1348, 0.1836], ["O", 0.3139, 0.2445, 0.6738], ["O", 0.0613, 0.088, 0.1168], ["O", 0.7268, 0.5274, 0.8906], ["O", 0.971, 0.4561, 0.9043], ["O", 0.4862, 0.5982, 0.4696], ["O", 0.5718, 0.8501, 0.6427], ["Si", 0.717, 0.7656, 0.4053], ["Hf", 0.1207, 0.6601, 0.4162], ["Si", 0.9345, 0.889, 0.3948], ["O", 0.3466, 0.5134, 0.1019], ["Hf", 0.3514, 0.5975, 0.5587], ["Si", 0.2638, 0.2032, 0.5569], ["O", 0.3152, 0.489, 0.864], ["Hf", 0.4102, 0.3533, 0.7601], ["Si", 0.5872, 0.1358, 0.8196], ["O", 0.1352, 0.5574, 0.0457], ["O", 0.2483, 0.7424, 0.3598], ["O", 0.4133, 0.4547, 0.6206], ["O", 0.1297, 0.3793, 0.2877], ["Si", 0.227, 0.3878, 0.384], ["O", 0.8848, 0.9085, 0.8361], ["O", 0.7879, 0.8203, 0.6676], ["O", 0.1367, 0.3143, 0.9247], ["O", 0.1344, 0.1283, 0.338], ["Hf", 0.3691, 0.1237, 0.9891], ["Hf", 0.5058, 0.5682, 0.1545], ["O", 0.5224, 0.4937, 0.809], ["Si", 0.1304, 0.7427, 0.698], ["O", 0.4935, 0.1581, 0.0884], ["O", 0.2816, 0.9758, 0.9566], ["O", 0.5248, 0.3397, 0.456], ["Si", 0.764, 0.5359, 0.2925], ["Hf", 0.0379, 0.9205, 0.1257], ["O", 0.5504, 0.2596, 0.7678], ["Hf", 0.2637, 0.397, 0.9976], ["Si", 0.8676, 0.8619, 0.9618], ["Si", 0.3607, 0.8609, 0.9759], ["Si", 0.0082, 0.3352, 0.9604], ["O", 0.7766, 0.6731, 0.3217], ["Hf", 0.4176, 0.6237, 0.8743], ["O", 0.1566, 0.1167, 0.5613], ["O", 0.3924, 0.9185, 0.3452], ["Si", 0.1157, 0.051, 0.4495], ["Si", 0.6745, 0.7536, 0.6453], ["Hf", 0.3762, 0.8493, 0.699], ["O", 0.341, 0.3389, 0.325], ["Si", 0.6521, 0.5277, 0.7785], ["O", 0.2155, 0.8471, 0.7189], ["O", 0.9881, 0.0018, 0.455], ["O", 0.3587, 0.1433, 0.4723], ["O", 0.693, 0.6947, 0.5239], ["O", 0.6902, 0.1403, 0.909], ["O", 0.4033, 0.6971, 0.2141], ["O", 0.4423, 0.8998, 0.0756], ["O", 0.9144, 0.2383, 0.9506], ["O", 0.709, 0.1675, 0.1523], ["O", 0.1709, 0.6673, 0.5858], ["O", 0.8682, 0.9795, 0.039], ["O", 0.9549, 0.9027, 0.2619], ["O", 0.4806, 0.0771, 0.8769], ["O", 0.2628, 0.2362, 0.1039], ["O", 0.8993, 0.5921, 0.0698], ["Si", 0.5605, 0.993, 0.6304], ["O", 0.5394, 0.599, 0.9944], ["O", 0.5987, 0.8147, 0.3618], ["O", 0.4289, 0.8184, 0.8617], ["O", 0.1974, 0.9364, 0.4468], ["O", 0.4271, 0.0051, 0.6534], ["O", 0.6389, 0.6663, 0.7417], ["O", 0.1072, 0.6156, 0.2539], ["O", 0.5689, 0.0088, 0.2418], ["O", 0.5912, 0.0325, 0.5062], ["O", 0.8025, 0.8722, 0.423], ["O", 0.36, 0.7973, 0.5332], ["O", 0.7603, 0.7867, 0.9856], ["O", 0.8911, 0.4829, 0.2827], ["O", 0.5249, 0.2034, 0.2952], ["O", 0.7017, 0.4776, 0.3951], ["Hf", 0.4786, 0.0602, 0.3947], ["Hf", 0.0082, 0.5048, 0.1731], ["O", 0.2056, 0.3149, 0.4942], ["O", 0.6994, 0.5239, 0.171], ["O", 0.5203, 0.4248, 0.244], ["O", 0.2391, 0.5192, 0.4322], ["Hf", 0.2428, 0.6701, 0.1478], ["O", 0.3902, 0.6695, 0.7101], ["Hf", 0.5146, 0.8343, 0.2169], ["Hf", 0.0116, 0.6183, 0.9226], ["Si", 0.8958, 0.8032, 0.746], ["Hf", 0.1279, 0.2176, 0.1954], ["O", 0.3644, 0.2817, 0.9158], ["O", 0.3101, 0.7287, 0.9963], ["O", 0.9873, 0.7999, 0.0041], ["O", 0.0079, 0.8032, 0.6715], ["Hf", 0.804, 0.1392, 0.0177], ["O", 0.6814, 0.4633, 0.6629], ["O", 0.612, 0.7189, 0.1476], ["Si", 0.4768, 0.3358, 0.3322], ["Si", 0.302, 0.8519, 0.4226], ["O", 0.9989, 0.7702, 0.4333]]}, "run_times": ["r²SCAN and HSE06 on the channel in our DFT code, 2 runs (3 to 12 atoms): 8 to 30 s each on 16 vCPUs (AMD EPYC, Intel Xeon).", "melt, quench and vibrations of the glass with PET-MAD, 6 runs (108 atoms): 848 to 2,033 s each on 4 vCPUs (AMD EPYC, Intel Xeon).", "r²SCAN relaxation of the glass in our DFT code, 6 runs (108 atoms): 125 to 521 s each on 16 vCPUs (AMD EPYC, Intel Xeon).", "levels of the glass in our DFT code, once with HSE06 and twice with dielectric-dependent PBE0, 6 runs (108 atoms): 339 to 556 s each on 16 vCPUs (AMD EPYC).", "melt and quench of the film with PET-MAD, 16 runs (132 atoms): 2,265 to 6,632 s each on 4 vCPUs (AMD EPYC).", "relaxation of the sheet on the film with PET-MAD and D3, 16 runs (168 atoms): 445 to 713 s each on 4 vCPUs (AMD EPYC).", "r²SCAN+rVV10 relaxation of the stack in our DFT code, 16 runs (168 atoms): 83 to 135 s each on 16 vCPUs (AMD EPYC, Intel Xeon)."]}